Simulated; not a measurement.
{"formula": "La2GeRuO8", "space_group": "C2", "property": "piezoelectric response", "method": {"name": "r²SCAN, from the Berry phases and stresses of strained cells, the Born charges and the vibrations at Γ, at 0 K", "program": "dft", "known_error": "In our tests of r²SCAN on three crystals like wurtzite, d₃₃ was 2 to 20% from the measured one, and a soft crystal's coefficients, or those whose electrons' and atoms' parts largely cancel, can be much further off; none of those tests was on a magnet."}, "notes": ["The remaining notes are on the crystal's structure and ground state.", "r²SCAN can choose the wrong magnetic order, or give one to a crystal that really has none."], "caution": "The crystal's structure or ground state is in some doubt; see the notes after the results.", "values": {"largest_longitudinal_e_C_per_m2": null, "largest_longitudinal_d_pC_per_N": null, "largest_shear_d_pC_per_N": null, "size_of_hydrostatic_d_pC_per_N": null, "largest_longitudinal_g_mV_m_per_N": null, "largest_thickness_coupling_k2_percent": null, "largest_shear_thickness_coupling_k2_percent": null, "largest_clamped_film_e31f_C_per_m2": null, "largest_harvesting_figure_GPa": null, "e_C_per_m2": null, "d_pC_per_N": null}, "structure": {"cell": {"a": 7.178, "b": 11.668, "c": 5.023, "beta": 130.2}, "sites": [["La", "2a", 0, 0, 0], ["La", "2b", 0, 0.2664, 0.5], ["Ge", "2a", 0, 0.5164, 0], ["Ru", "2b", 0, 0.7232, 0.5], ["O", "4c", 0.1292, 0.8288, 0.3973], ["O", "4c", 0.1495, 0.4295, 0.9036], ["O", "4c", 0.2043, 0.5989, 0.3915], ["O", "4c", 0.2347, 0.175, 0.0744]], "relaxed_in": "r²SCAN", "starting_structure": "a guess, made by putting other elements into another crystal's structure, and relaxing or resizing it with learned potentials"}, "ground_state": {"method": "r²SCAN", "program": "dft", "energy_above_hull_meV_per_atom": 20, "magnetic_order": "antiferromagnetic"}, "notes_on_the_results": {"notes": ["No reliable coefficients were found. A vibration at Γ is imaginary, at 66i cm⁻¹, so in r²SCAN the crystal would distort, unless zero-point motion or heat holds it. The response to a strain is given only at a minimum. That vibration's kinetic energy is 58% O, 21% La and 16% Ru. Moving the atoms along the vibration at 66i cm⁻¹ would lower the space group to P1.", "The remaining notes are on the crystal's structure and ground state.", "Without a U, the gap in r²SCAN of a compound with moments on an open d shell can be several times too narrow.", "The ground state leaves out spin–orbit coupling, which is strong on Ru, and can change or remove the moments, and with them the order and any gap."]}, "run_times": {"this_property": ["r²SCAN finite-difference Γ-point phonons with their ground state (24 atoms, 128 k-points, spin-polarised): 26 min on 16 vCPUs (Intel Xeon).", "r²SCAN single point with Berry-phase polarisation, 37 runs (24 atoms, 180 k-points, spin-polarised): 26 s to 2.1 min each on 16 vCPUs (Intel Xeon), summing to 50 min.", "HSE06 single point (24 atoms, 24 k-points, spin-polarised): 59 s on 16 vCPUs (Intel Xeon).", "HSE06 DFPT permittivity and Born charges with their ground state (24 atoms, 24 k-points, further k-points of its own for the field's response, spin-polarised): 6.8 min on 32 vCPUs (Intel Xeon).", "Together these used 24 vCPU-hours."]}}